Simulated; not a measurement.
{"formula": "CaLa2Zn", "space_group": "P4/mmm", "property": "electric field gradients and quadrupole couplings", "method": {"name": "r²SCAN", "program": "dft", "known_error": "In our tests on 74 crystals, 83 quadrupole couplings of various elements lay typically 10% from the measured ones, and within 25% four times in five, though small ones can be far off."}, "notes": ["The gradients are for atoms at rest. Vzz is the tensor's principal value of largest size. A coupling is the size of eQVzz/h, for the isotope's tabulated quadrupole moment Q (Stone, IAEA, INDC(NDS)-0833, 2021)."], "caution": "Some of these results are doubtful; see the notes after them.", "values": {"sites": {"Ca": {"Vzz_1e21_V_per_m2": 0.16, "asymmetry": 0.0, "isotope": "43Ca", "quadrupole_coupling_size_MHz": 0.163, "highest_NQR_line_MHz": 0.035}, "La": {"Vzz_1e21_V_per_m2": 6.6, "asymmetry": 0.0, "Vzz_axis": "along c (towards a neighbouring La)", "isotope": "139La", "quadrupole_coupling_size_MHz": 32.9, "highest_NQR_line_MHz": 7.04}, "Zn": {"Vzz_1e21_V_per_m2": 0.29, "asymmetry": 0.0, "isotope": "67Zn", "quadrupole_coupling_size_MHz": 0.841, "highest_NQR_line_MHz": 0.252}}}, "structure": {"cell": {"a": 3.87, "c": 9.073}, "sites": [["Ca", "1a", 0, 0, 0], ["La", "2h", 0.5, 0.5, 0.3171], ["Zn", "1b", 0, 0, 0.5]], "relaxed_in": "r²SCAN", "starting_structure": "a calculated one from the Alexandria database"}, "ground_state": {"method": "r²SCAN", "program": "dft", "energy_above_hull_meV_per_atom": 43, "magnetic_order": "none"}, "notes_on_the_results": {"notes": ["At Ca and Zn, a coarser mesh of k-points may change the gradient by up to a quarter, or by 0.04 × 10²¹ V/m² where it is small."]}, "run_times": {"this_property": ["r²SCAN single point with electric field gradients (4 atoms, 7,744 k-points): 18 s on 16 vCPUs (AMD EPYC).", "r²SCAN single point with electric field gradients (4 atoms, 2,904 k-points): 24 s on 4 vCPUs (AMD EPYC).", "Together these used 6.4 vCPU-minutes."]}}